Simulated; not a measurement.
{"formula": "C12H24CoN18O10", "space_group": "P-1", "property": "band gap", "method": {"name": "HSE06, without phonons or spin–orbit coupling", "program": "dft", "known_error": "In our tests on 44 magnetic insulators of 3d metals, HSE06 missed the measured gap, mostly an edge of absorption, by 0.7 eV on average, and was usually too wide."}, "notes": ["The least direct gap is taken within one spin.", "HSE06's band edges were sought on its k-mesh, at points where the ground state's bands lie at or near their edges, and where its own levels pointed to a narrower gap. So a place that symmetry doesn't fix is usually taken from those bands, and is only rough.", "Excitations within a partly filled d shell can absorb light far below this gap.", "Coordinates of k are in the reciprocal axes of the conventional cell.", "The remaining notes are on the crystal's structure and ground state.", "r²SCAN+rVV10 can choose the wrong magnetic order, or give one to a crystal that really has none."], "caution": "The crystal's structure or ground state is in some doubt; see the notes after the results.", "structure": {"cell": {"a": 6.59, "b": 6.572, "c": 15.472, "alpha": 90.91, "beta": 94.13, "gamma": 111.18}, "sites": [["Co", "1a", 0, 0, 0], ["C", "2i", 0.0069, 0.2365, 0.4777], ["C", "2i", 0.0381, 0.9065, 0.6674], ["C", "2i", 0.1226, 0.0381, 0.8059], ["C", "2i", 0.2617, 0.8033, 0.4319], ["C", "2i", 0.3055, 0.299, 0.3906], ["C", "2i", 0.3883, 0.59, 0.6826], ["O", "2i", 0.1247, 0.5018, 0.1868], ["O", "2i", 0.1973, 0.322, 0.0447], ["O", "2i", 0.2643, 0.9149, 0.0285], ["O", "2i", 0.3691, 0.6312, 0.9289], ["O", "2i", 0.3711, 0.9392, 0.2056], ["N", "2i", 0.0564, 0.7281, 0.4467], ["N", "2i", 0.0876, 0.0603, 0.8773], ["N", "2i", 0.1232, 0.8786, 0.5911], ["N", "2i", 0.1766, 0.1781, 0.3243], ["N", "2i", 0.1857, 0.0199, 0.7294], ["N", "2i", 0.223, 0.3219, 0.4677], ["N", "2i", 0.2879, 0.5748, 0.7428], ["N", "2i", 0.4395, 0.8616, 0.411], ["N", "2i", 0.4809, 0.5946, 0.6106], ["H", "2i", -0.0156, 0.4763, 0.2095], ["H", "2i", 0.1578, 0.3898, 0.0958], ["H", "2i", 0.207, 0.6586, 0.1965], ["H", "2i", 0.2321, 0.428, 0.9986], ["H", "2i", 0.2906, 0.9628, 0.5875], ["H", "2i", 0.3296, 0.6086, 0.8666], ["H", "2i", 0.3089, 0.0311, 0.2359], ["H", "2i", 0.3238, 0.4174, 0.5197], ["H", "2i", 0.3125, 0.8217, -0.0088], ["H", "2i", 0.3222, 0.919, 0.0886], ["H", "2i", 0.5089, 0.9585, 0.2387], ["H", "2i", 0.4726, 0.3366, 0.0647]], "relaxed_in": "r²SCAN+rVV10", "starting_structure": "a measured one from the Crystallography Open Database"}, "values": {"band_gap_eV": 3.67, "gap_type": "indirect, but nearly direct", "valence_top_at": "zone-boundary point k = (0.5, 0, −0.5)", "conduction_bottom_at": "near k = (0.17, −0.5, 0)", "least_direct_gap_eV": 3.7, "least_direct_gap_at": "near k = (0.17, −0.5, 0)"}, "ground_state": {"method": "r²SCAN+rVV10", "program": "dft", "energy_above_hull_meV_per_atom": 145, "band_gap_eV": 1.83, "magnetic_order": "ferromagnetic", "kind_of_order_is_decided_in_this_method": false}, "notes_on_the_results": {"notes": ["Both edges belong to the minority spin.", "The remaining notes are on the crystal's structure and ground state.", "Its volume ends 7% smaller than in the measured structure from which it began. The calculation leaves out thermal and zero-point expansion.", "The magnetic order is undecided, since the lowest states are too close to rank with confidence."]}, "run_times": {"this_property": ["HSE06 single point with band energies (65 atoms, 12 k-points, bands at 8 k-points, spin-polarised): 59 s on 32 vCPUs (AMD EPYC)."]}}